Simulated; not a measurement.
{"formula": "Ba2Y2Zn8O13", "space_group": "Cm", "property": "effective masses", "method": {"name": "r²SCAN without spin–orbit coupling or phonons, as the bare bands' conductivity masses, averaged over each edge's carriers at 300 K", "program": "The DFT code and BoltzTraP2 26.3.1", "known_error": "In our tests against HSE06 with spin–orbit coupling, r²SCAN's mean masses were 8% off for the electrons of 12 semiconductors and 13% off for the holes of nine, which were mostly too light."}, "notes": ["A carrier's mass is the harmonic mean over directions.", "The distance to the next band is the least at one k-point, among the states within 0.1 eV of the edge.", "The remaining notes are on the crystal's structure and ground state.", "The gap of an oxide of Zn, Cd, In or tetravalent Sn in r²SCAN is often half the real one."], "caution": "The crystal's structure or ground state is in some doubt; see the notes after the results.", "structure": {"cell": {"a": 10.97, "b": 6.388, "c": 10.146, "beta": 90.23}, "sites": [["Ba", "2a", 0, 0, 0], ["Ba", "2a", 0.3312, 0, 0.4948], ["Y", "2a", 0.3061, 0, 0.1337], ["Y", "2a", 0.9953, 0, 0.6271], ["Zn", "2a", 0.5038, 0, 0.785], ["Zn", "2a", 0.6582, 0, 0.5516], ["Zn", "2a", 0.6858, 0, 0.065], ["Zn", "2a", 0.8381, 0, 0.3066], ["Zn", "4b", 0.0712, 0.2502, 0.3147], ["Zn", "4b", 0.2509, 0.2391, 0.8078], ["O", "2a", 0.1717, 0, 0.281], ["O", "2a", 0.1905, 0, 0.7101], ["O", "2a", 0.6616, 0, 0.2515], ["O", "2a", 0.674, 0, 0.7493], ["O", "2a", 0.8258, 0, 0.4964], ["O", "4b", 0.0486, 0.2704, 0.5032], ["O", "4b", 0.2091, 0.2314, -0.0024], ["O", "4b", 0.4174, 0.2591, 0.2154], ["O", "4b", 0.4294, 0.2631, 0.7912]], "relaxed_in": "r²SCAN", "starting_structure": "a calculated one from the Materials Project"}, "values": {"electron_mass_mₑ": 0.44, "electron_masses_by_direction_mₑ": {"at 21° from [101]": 0.5, "across that direction": 0.41}, "electron_density_of_states_mass_mₑ": 0.42, "effective_density_of_conduction_states_at_300_K_per_cm3": 6.9e+18, "conduction_bottom_at": "Γ", "distance_to_the_next_conduction_band_eV": 1.4, "hole_mass_mₑ": 2.2, "hole_masses_by_direction_mₑ": {"along b": 1.2, "along a": 2.2, "along c": 21}, "hole_density_of_states_mass_mₑ": 2.4, "effective_density_of_valence_states_at_300_K_per_cm3": 9.3e+19, "valence_top_at": "Γ", "distance_to_the_next_valence_band_eV": 0.08}, "ground_state": {"method": "r²SCAN", "program": "dft", "energy_above_hull_meV_per_atom": 45, "magnetic_order": "none"}, "notes_on_the_results": {"notes": ["The remaining notes are on the crystal's structure and ground state.", "The crystal's relaxation moved far from the starting structure."]}, "run_times": {"this_property": ["r²SCAN single point with band energies, 6 runs (25 atoms, 30 k-points): from 16 s (bands at 29 k-points) to 96 s (bands at 320 k-points) on 16 vCPUs (AMD EPYC), summing to 5.8 min.", "BoltzTraP2, band interpolation and Boltzmann transport (25 atoms, 5 bands, 564 irreducible k-points): 19 s on 4 vCPUs (AMD EPYC).", "Together these used 94 vCPU-minutes."]}}